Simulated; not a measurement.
{"formula": "KLiPuSe3", "space_group": "Cmcm", "property": "effective masses", "method": {"name": "r²SCAN+rVV10 without spin–orbit coupling or phonons, as the bare bands' conductivity masses, averaged over each edge's carriers at 300 K", "program": "The DFT code and BoltzTraP2 26.3.1", "known_error": "We have no test on magnets or on bands as narrow as its electrons', whose masses depend strongly on the functional, and whose real carriers often hop as small polarons."}, "notes": ["A carrier's mass is the harmonic mean over directions.", "The distance to the next band is the least at one k-point, among the states within 0.1 eV of the edge.", "The moments are held in their order, which a real crystal may have lost at 300 K. Another order, even of nearly the same energy, can halve or double a heavy mass.", "Values are capped at 50 mₑ. A heavier mass is only rough, and the interpolation's noise can make it far too light.", "In reality an actinide's 5f bands are much changed by spin–orbit coupling and by correlation, which are left out, so the figures for any edge that is made of them are only a rough guide.", "The remaining notes are on the crystal's structure and ground state.", "A partly filled 5f shell has several states in r²SCAN, and a calculation can end in one that is up to 0.1 eV per atom above the lowest, with another gap and another ranking of the magnetic orders.", "r²SCAN puts the filled 5f levels of plutonium too high and the empty ones too low, so the real gap may be much wider than r²SCAN's.", "The ground state's band edges weren't searched for again with spin–orbit coupling, so its gap with that may be too wide. The ground state's two gaps alone don't show whether spin–orbit coupling has inverted the bands.", "r²SCAN+rVV10 can choose the wrong magnetic order, or give one to a crystal that really has none."], "caution": "Some of these results are doubtful; see the notes after them.", "structure": {"cell": {"a": 4.237, "b": 13.899, "c": 10.843}, "sites": [["K", "4c", 0, 0.2574, 0.25], ["Li", "4c", 0, 0.5372, 0.25], ["Pu", "4a", 0, 0, 0], ["Se", "4c", 0, 0.9392, 0.25], ["Se", "8f", 0, 0.3716, 0.5517]], "relaxed_in": "r²SCAN+rVV10", "starting_structure": "a calculated one from the Open Quantum Materials Database"}, "values": {"electron_mass_mₑ": 6.0, "electron_masses_by_direction_mₑ": {"along c": 2.7, "along a": 7.8, "along b": "over 50"}, "electron_density_of_states_mass_mₑ": 10, "effective_density_of_conduction_states_at_300_K_per_cm3": 8e+20, "distance_to_the_next_conduction_band_of_its_spin_eV": 0.0, "hole_mass_mₑ": 1.6, "hole_masses_by_direction_mₑ": {"along c": 1.0, "along a": 1.2, "along b": "over 50"}, "hole_density_of_states_mass_mₑ": 3.5, "effective_density_of_valence_states_at_300_K_per_cm3": 1.6e+20, "distance_to_the_next_valence_band_of_its_spin_eV": 0.0}, "ground_state": {"method": "r²SCAN+rVV10", "program": "dft", "energy_above_hull_meV_per_atom": 17, "magnetic_order": "antiferromagnetic", "kind_of_order_is_decided_in_this_method": false}, "notes_on_the_results": {"notes": ["Electrons: 2.66 mₑ along c, 7.81 along a and over 1500 along b, with a harmonic mean of 5.95. Their density-of-states mass, with all bands and valleys, is 10.1 mₑ. At the edge's own wavevector, the next band of its spin lies 0.01 eV higher. Among the states within 0.1 eV of the edge, that vertical distance falls to zero.", "Holes: 1.01 mₑ along c, 1.16 along a and 66 along b, with a harmonic mean of 1.61. Their density-of-states mass, with all bands and valleys, is 3.50 mₑ. At the edge's own wavevector, the next band of its spin lies 0.04 eV lower. Among the states within 0.1 eV of the edge, that vertical distance falls to zero.", "The gap of these bands, 0.41 eV, is well under HSE06's, 1.03, so their edges may be other states than the real ones, or have other shapes.", "The magnetic cell is twice as large as the crystal's primitive cell. That folds the bands, so the next band can be the same one, brought from another wavevector.", "The remaining notes are on the crystal's structure and ground state.", "The ground state's moments on plutonium are the spins alone, without the orbital moments that spin–orbit coupling brings. The real moments on plutonium, and their order, may be quite different, or they may vanish.", "The magnetic order is undecided, since the lowest states are too close to rank with confidence."]}, "run_times": {"this_property": ["r²SCAN+rVV10 single point with band energies, 7 runs (24 atoms, 72 k-points, spin-polarised): from 53 s (bands at 1 k-point) to 8.6 min (bands at 320 k-points) on 16 vCPUs, summing to 27 min.", "BoltzTraP2, band interpolation and Boltzmann transport (24 atoms, 22 bands, 639 irreducible k-points): 12 s on 4 vCPUs (AMD EPYC).", "Together these used 7.3 vCPU-hours."]}}